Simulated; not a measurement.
{"formula": "TlLa2NiO6", "space_group": "P2_1/c", "property": "band gap", "method": {"name": "HSE06, without phonons or spin–orbit coupling, but for the values that name the coupling", "program": "dft", "known_error": "In our tests on 44 magnetic insulators of 3d metals, HSE06 missed the measured gap, mostly an edge of absorption, by 0.7 eV on average, and was usually too wide."}, "notes": ["The least direct gap is taken within one spin.", "HSE06's band edges were sought on its k-mesh, at points where the ground state's bands lie at or near their edges, and where its own levels pointed to a narrower gap. So a place that symmetry doesn't fix is usually taken from those bands, and is only rough.", "HSE06 can hold up moments and open a false gap in a compound that is really a metal, as many with one d electron or a mixed valence are.", "That is with the moments along c, and is only an estimate, since a magnet's band edges may be other states in the two methods.", "Coordinates of k are in the reciprocal axes of the conventional cell.", "The remaining notes are on the crystal's structure and ground state.", "r²SCAN+U can choose the wrong magnetic order, or give one to a crystal that really has none."], "values": {"band_gap_eV": 1.55, "gap_type": "indirect", "valence_top_at": "Γ", "conduction_bottom_at": "near k = (0.48, 0.44, −0.01)", "least_direct_gap_eV": 2.03, "least_direct_gap_at": "near k = (0, 0.43, 0)", "band_gap_with_spin_orbit_eV": 1.53, "sizes_of_the_largest_moments_within_atomic_spheres_μB": {"Ni": 0.96}}, "structure": {"cell": {"a": 5.675, "b": 5.733, "c": 9.756, "beta": 122.04}, "sites": [["Tl", "2a", 0, 0, 0], ["La", "4e", 0.2752, 0.0493, 0.7569], ["Ni", "2d", 0.5, 0, 0.5], ["O", "4e", 0.1474, 0.0323, 0.254], ["O", "4e", 0.2949, 0.6905, 0.0612], ["O", "4e", 0.3739, 0.2267, 0.0569]], "relaxed_in": "r²SCAN+U (U = 2.4 eV on Ni)", "starting_structure": "a calculated one from the Alexandria database"}, "ground_state": {"method": "r²SCAN+U", "program": "dft", "energy_above_hull_meV_per_atom": 75, "band_gap_eV": 0.44, "band_gap_with_spin_orbit_eV": 0.41, "magnetic_order": "ferromagnetic"}, "notes_on_the_results": {"notes": ["Both edges belong to the majority spin.", "The gap with spin–orbit coupling is HSE06's, less the 0.02 eV that the coupling takes from the gap in r²SCAN+U on this structure.", "The remaining notes are on the crystal's structure and ground state.", "The gap depends on the magnetic order: on the k-points of the final runs in r²SCAN+U, an order with opposed spins at +6.9 meV per Ni has a gap about 0.4 eV wider than the given order's."]}, "run_times": {"this_property": ["HSE06 single point with band energies (20 atoms, 30 k-points, bands at 9 k-points, spin-polarised): 51 s on 16 vCPUs (Intel Xeon)."]}}